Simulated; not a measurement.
{"material": "amorphous Ge₇Se₆₉Te₂₄", "family": "selector and phase-change alloys", "design": {"base": "Se", "second": "Ge", "second_percent": 7, "third": "Te", "third_percent": 24, "fourth": null, "fourth_percent": 0}, "nominal_atomic_percent": {"Ge": 7.0, "Se": 69.0, "Te": 24.0}, "method": "One cell of this glass. A learned potential (a NEP) made a melt of about 100 atoms at 1400 K. The DFT code then cooled it on r²SCAN+rVV10's own forces, from 1200 to 300 K at 14 K/ps under 0.3 GPa, at Γ, with large-core PAW datasets, a cutoff of 300 eV, a smearing of 0.15 eV, steps of 10 fs and a loose convergence of the electrons. It then relaxed the atoms and the volume at 0 K, with its usual datasets. One cell's values scatter about the glass's. The load was chosen to bring six trial glasses near their measured densities when a learned potential cooled them. So fast a quench leaves more disorder than a real glass has, and the composition may really crystallise or unmix. The DFT code calculated the cells in r²SCAN+rVV10 at Γ, without spin. A cell counts as relaxed if no force is over 0.15 eV/Å. A learned potential proposes how the ions follow a strain or a field, and directions in which it slides are pinned. That can leave one cell's modulus a fifth too high. The moduli are Voigt's averages, an upper bound. Neighbours are counted within 0.4 Å of the sum of their covalent radii but not across four-membered rings, and their means are over the atoms. The mean bond length averages each kind of bond's median. The formation energy is from the elements' crystals, in the same build and at the same cutoff but on their own k-meshes, with no correction. The electrons' responses are plain r²SCAN's. ε∞ and the Born charges are by perturbation theory, on a shifted 2×2×2 mesh. The spectrum is the DFT code's, of independent electrons on a 2×2×2 mesh, with the empty bands raised by HSE06's shift. Tauc's line is fitted where α is 100,000 to 400,000 per cm. The index is at 1550 nm, from that spectrum alone. The index leaves out the defects' absorption, below the Tauc gap or under 0.25 eV in r²SCAN. From that cut up to the foot of the range of Tauc's fit, or to 0.2 eV above the cut if that is higher, ε₂ is capped by a curve of Tauc's form, (1 − cut/E)², which is scaled to meet the spectrum there, so that ε₂ falls to zero with no step. That shape is a choice. The cut, and the share of ε₂ that the cap keeps, are the whole glass's. A nearly gapless cell's index can be a fifth from the others'. In plain r²SCAN this cell's gap is 1.02 eV at Γ, but 0.93 eV on the spectrum's mesh, so a gap at Γ overstates its band gap.", "check_against_measurements": "None of these values has been checked against measurements.", "atoms_in_the_cell": {"Ge": 7, "Se": 69, "Te": 24}, "density_g_per_cm3": 4.718, "youngs_modulus_gpa": null, "mean_coordination": 2.16, "mean_bond_length_angstrom": 2.466, "formation_energy_ev_per_atom": 0.017, "static_dielectric_constant": 12.39, "refractive_index": 2.976, "tauc_gap_ev": 1.282, "bulk_modulus_gpa": null, "shear_modulus_gpa": null, "electronic_dielectric_constant": 8.935, "hse06_gap_between_levels_at_gamma_ev": 1.473, "failures": [], "structure_relaxed_by_dft": {"cubic_cell_side_angstrom": 14.697, "positions_angstrom": {"Ge": [[11.82, 7.14, 10.166], [4.0, 14.554, 7.174], [2.799, 9.769, 11.733], [1.811, 9.559, 5.471], [4.401, 1.568, 14.607], [7.156, 0.931, 8.472], [1.401, 10.876, 0.073]], "Se": [[6.416, 4.697, 5.79], [7.271, 3.774, 14.509], [6.8, 1.49, 0.062], [0.314, 6.345, 5.576], [12.273, 2.996, 7.08], [12.659, 10.279, 0.198], [2.199, 6.611, 1.875], [5.407, 4.346, 10.164], [2.964, 6.912, 8.911], [13.731, 13.195, 12.034], [13.797, 6.193, 9.214], [13.651, 5.906, 0.503], [2.761, 10.749, 2.035], [0.13, 8.418, 6.669], [7.578, 4.572, 2.046], [3.65, 4.743, 8.52], [2.748, 11.775, 13.045], [5.525, 8.241, 1.1], [8.835, 8.636, 2.507], [5.135, 1.855, 7.72], [14.595, 3.366, 1.968], [3.771, 8.237, 5.252], [7.707, 8.174, 4.553], [1.389, 0.071, 0.825], [0.367, 0.521, 6.527], [9.96, 0.553, 14.233], [6.309, 10.362, 12.475], [6.055, 7.414, 13.649], [3.727, 3.44, 1.133], [10.665, 9.949, 3.303], [3.736, 1.777, 12.324], [0.498, 8.803, 14.028], [7.248, 1.029, 10.872], [2.081, 11.671, 6.576], [11.876, 7.486, 12.486], [11.643, 9.173, 8.877], [7.859, 6.911, 8.799], [9.214, 4.618, 11.793], [10.155, 13.278, 0.872], [10.836, 11.813, 6.661], [10.713, 1.821, 10.738], [7.468, 13.467, 7.504], [12.464, 8.982, 2.186], [1.315, 3.721, 10.872], [4.909, 3.591, 4.198], [4.493, 6.493, 2.266], [14.116, 12.105, 0.62], [3.613, 14.559, 4.811], [6.314, 6.436, 10.467], [10.58, 10.717, 12.306], [7.554, 10.353, 5.415], [3.657, 14.182, 0.861], [0.86, 14.66, 12.038], [0.553, 5.891, 11.055], [11.228, 6.218, 6.461], [1.058, 9.472, 10.113], [2.633, 7.988, 13.289], [10.243, 0.378, 4.606], [11.054, 2.956, 2.524], [5.154, 12.681, 7.978], [6.424, 11.839, 1.858], [0.92, 9.864, 3.283], [7.346, 12.266, 11.549], [1.88, 0.148, 8.309], [4.857, 9.889, 10.613], [8.885, 2.481, 7.855], [12.795, 13.194, 9.852], [10.383, 8.34, 7.019], [13.397, 12.621, 3.905]], "Te": [[10.431, 13.927, 10.371], [9.072, 10.863, 10.246], [10.348, 14.272, 7.129], [9.899, 5.346, 9.563], [8.484, 3.314, 5.456], [0.045, 3.066, 6.569], [1.289, 11.797, 9.104], [13.386, 11.905, 6.344], [5.623, 1.194, 3.995], [5.061, 14.512, 11.408], [12.048, 5.024, 13.426], [12.741, 6.267, 4.408], [4.592, 8.446, 7.626], [5.687, 11.716, 4.281], [10.026, 5.256, 2.117], [1.198, 1.461, 2.99], [8.636, 7.381, 13.409], [11.915, 1.963, 0.307], [12.775, 0.404, 4.021], [12.841, 2.57, 9.668], [8.472, 13.315, 2.761], [14.485, 2.301, 12.516], [1.472, 4.596, 0.266], [9.033, 10.024, 14.241]]}}, "notes_on_the_results": {"why_null": "Values of youngs_modulus_gpa, bulk_modulus_gpa and shear_modulus_gpa that aren't known to be sound are left out."}, "run_times": ["melt and quench on a learned NEP in LAMMPS, and an anneal on PET-MAD-S 1.6, of which only 4 hot melts are used here, 6 runs (100 atoms): 1,027 to 1,449 s each on 4 vCPUs (AMD EPYC).", "r²SCAN+rVV10 dynamics in the DFT code, for one of a quench's four stages, 16 runs (100 atoms): 189 to 417 s each on one H100.", "r²SCAN+rVV10 relaxation, 4 runs (100 atoms): 121 to 353 s each on 8 vCPUs (AMD EPYC).", "r²SCAN optical spectrum and HSE06 levels in the DFT code, 4 runs (100 atoms): 123 to 143 s each on 16 vCPUs (AMD EPYC).", "r²SCAN+rVV10 elastic constants in the DFT code, with the ions' moves proposed by the learned potential PET-MAD-S 1.6, 4 runs (100 atoms): 230 to 598 s each on 16 vCPUs (AMD EPYC, Intel Xeon).", "r²SCAN response to a field in the DFT code, 4 runs (100 atoms): 23 to 25 s each on one H100.", "r²SCAN+rVV10 force constants in the DFT code, along moves proposed by the learned potential PET-MAD-S 1.6, 4 runs (100 atoms): 144 to 222 s each on 16 vCPUs (AMD EPYC, Intel Xeon)."]}